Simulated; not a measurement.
{"formula": "LaPd6Al", "space_group": "P4/mmm", "property": "orbital make-up of the electronic states", "method": {"name": "r²SCAN, with Löwdin's projections of the states", "program": "our DFT code", "known_error": "In our tests on 61 crystals, our DFT code and VASP agreed within 0.05 eV on a centre and 1 point on a share nine times in ten, but another choice of orbitals often changes a share by 10 to 60% of itself, and typically moves a centre by 0.1 eV, or by 0.3 for an early metal's d and 0.7 for a metal's p."}, "notes": ["Our DFT code projects the states on free atoms' orbitals, made orthogonal by Löwdin's method, and our own script averages over energy, so counts and shares are approximate.", "A shell's centre is the mean energy of the middle 80% of its filled states, over all its element's atoms, and its marks are the means around their 10% and 90% points. Its count includes its share of the bonds, so a formally empty shell has one too.", "Energies are from the Fermi level, and states are counted down to −12 eV, or −17 for La 5d and Al 3p. A shell may have gaps between its marks, so its centre is a mean and needn't be a level. Weight in a distant band can pull a mark far out, and the centre too.", "Densities of states are of both spins, and are converged to about 5%, except beside narrow peaks and in dips. Those at the Fermi level are averaged over about 0.1 eV, so beside a steep edge they take in its tail.", "The rest of the states lies in shells that aren't named, such as most elements' outer s, or in no orbital, as between the atoms. Most metals' empty p shells aren't projected on, so their neighbours' counts and shares take in part of that weight.", "The d shell of La is wide enough to take in part of the neighbours' states, so its weight in the filled states and at the Fermi level can be too high.", "The f shell of La is empty in the free atom, so its count is mixed in from other states, and its weight in the filled states and at the Fermi level depends much on the projection."], "structure": {"cell": {"a": 4.123, "c": 7.807}, "sites": [["La", "1a", 0, 0, 0], ["Pd", "1c", 0.5, 0.5, 0], ["Pd", "1d", 0.5, 0.5, 0.5], ["Pd", "4i", 0, 0.5, 0.2786], ["Al", "1b", 0, 0, 0.5]], "relaxed_in": "r²SCAN", "starting_structure": "a calculated one from the Alexandria database"}, "values": {"filled_shells": {"La 5d": {"electrons_per_atom": 2.2, "centre_eV": -2.76, "lower_mark_eV": -4.6, "upper_mark_eV": -0.6}, "La 4f": {"electrons_per_atom": 0.3, "centre_eV": -2.33, "lower_mark_eV": -3.9, "upper_mark_eV": -0.8}, "Pd 4d": {"electrons_per_atom": 9.3, "centre_eV": -2.64, "lower_mark_eV": -4.3, "upper_mark_eV": -0.9}, "Al 3p": {"electrons_per_atom": 1.8, "centre_eV": -4.02, "lower_mark_eV": -5.3, "upper_mark_eV": -1.7}}, "states_at_the_fermi_level_per_eV_per_atom": 0.39, "mean_states_per_eV_per_atom_in_ranges_from_the_fermi_level": {"−1.5 to 0 eV": 1.13, "−0.3 to 0 eV": 0.7, "0 to 0.3 eV": 0.23, "0 to 1.5 eV": 0.21}, "shares_at_the_fermi_level_percent": {"Pd 4d": 66, "La 5d": 11, "Al 3p": 4, "La 4f": 1, "the rest": 19}, "states_at_the_fermi_level_per_eV_per_atom_of_its_element": {"La 5d": 0.33, "La 4f": 0.022, "Pd 4d": 0.34, "Al 3p": 0.12}}, "ground_state": {"method": "r²SCAN", "program": "our DFT code", "energy_above_hull_meV_per_atom": 43, "magnetic_order": "none"}, "notes_on_the_results": {"notes": ["Within 1.5 eV of the Fermi level the density of states, per eV and atom and averaged over about 0.1 eV, is highest (1.78) at the lower end of that range. Within 1.5 eV of the Fermi level it is lowest (0.18) at +1.05 eV."]}, "run_times": {"this_property": ["Our DFT code, r²SCAN single point with density of states (8 atoms, 405 k-points, 2,304-point k-mesh for the density of states): 14 s on 16 vCPUs (AMD EPYC)."]}}